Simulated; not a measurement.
{"formula": "Ho2Fe2O7", "space_group": "Fd-3m", "property": "relaxed structure and formation energy", "method": {"name": "r²SCAN+U (U = 2.5 eV on Fe)", "program": "our DFT code", "known_error": "On oxides and halides with a U in our tests, it missed measured formation enthalpies by 0.03 eV per atom and volumes by 1% on average. Its competing phases and elements may have used any of our builds. Put on one zero, their energies agreed within 0.13 meV per atom in nine of ten, but about one magnetic run in fifty ended in another state."}, "notes": ["A learned potential took the relaxation's first steps, and DFT finished it. No distortion of lower symmetry was looked for, except any that an order of spins or orbitals brings, so the crystal may be unstable against one.", "The hull is built from a list of measured and predicted phases of these elements, in the same method. Most of those were relaxed by a learned potential and then loosely by DFT, which in a few left the potential's cell as it was.", "The energies of the metals with a U, and of O₂, F₂ and Cl₂, each have a shift that is fitted to measured formation enthalpies.", "The states at the Fermi level are averaged over about 0.1 eV.", "A label such as O1 counts that element's sites, in the structure's order.", "The formation energy is relative to hcp Ho (taken without spin, though weak 5d moments would lower that metal by about 20 meV per atom in r²SCAN with 4f frozen), Fe's fitted energy and O₂'s fitted energy.", "Our list of phases has no other structure of this formula, so none was compared.", "Ho is calculated as trivalent, with its 4f electrons held in the core, so their moment and levels are left out. Its PAW file is pslibrary's, regenerated with an added f projector that was set by agreement with VASP.", "Holding 4f in the core leaves false steps in formation energy from one lanthanide to the next. In our tests against measurement, and relative to La₂O₃, the sesquioxides in plain r²SCAN are bound too weakly by 0.4 eV for each Pr, 0.25 for Nd and 0.1 for Sm, and too strongly by up to 0.1 for Tb to Er and 0.2 for Tm. Gd's and Lu's, with 4f in the valence, are 0.15 and 0.2 too weak on that scale. The steps are smaller in alloys. The energy above the hull mostly cancels these steps. A frozen 4f shell overstates the lanthanides' contraction.", "r²SCAN+U can choose the wrong magnetic order, or give one to a crystal that really has none."], "caution": "Some of these results are doubtful; see the notes after them.", "values": {"formation_energy_eV_per_atom": -2.61, "energy_above_hull_meV_per_atom": 36, "band_gap_eV": 0.0, "states_at_fermi_level_per_eV_per_atom": 0.17, "unenhanced_sommerfeld_coefficient_mJ_per_K2_per_mol_of_atoms": 0.4, "density_g_per_cm3": 7.4, "volume_Å3_per_atom": 11.29, "magnetic_order_without_4f_moments": "ferromagnetic", "kind_of_order_is_decided_in_this_method": true, "net_moment_without_4f_moments_μB_per_formula_unit": 8.0, "dimensions_of_bonding": 3, "is_polar": false, "nearest_neighbours_Å": {"Fe–O": 1.94, "Ho–O": 2.16}, "neighbours": {"Ho": "8 O (2 at 2.16 and 6 at 2.43 Å, the nearest two 180° apart)", "Fe": "6 O at 1.94 Å [FeO₆ octahedron, angles 83 to 97°]", "O1": "4 Ho at 2.16 Å", "O2": "2 Fe at 1.94 Å (130° apart) and 2 Ho at 2.43 Å"}, "shortest_distances_of_other_pairs_Å": {"Ho–Ho": 3.53, "Ho–Fe": 3.53, "Fe–Fe": 3.53}, "lowest_mixture_of_other_formulas": [{"formula": "HoFeO3", "space_group": "Pnma", "share_of_atoms": 0.909, "formation_energy_eV_per_atom": -2.911, "structure_is_from": "the Materials Project"}, {"formula": "O2", "share_of_atoms": 0.091}], "energy_above_that_mixture_meV_per_atom": 36}, "structure": {"origin_choice": 2, "cell": {"a": 9.979}, "sites": [["Ho", "16c", 0, 0, 0], ["Fe", "16d", 0.5, 0.5, 0.5], ["O", "8a", 0.125, 0.125, 0.125], ["O", "48f", 0.418, 0.125, 0.125]], "relaxed_in": "r²SCAN+U (U = 2.5 eV on Fe)", "before_relaxation": {"source": "a guess, made by putting other elements into another crystal's structure, and relaxing or resizing it with learned potentials", "space_group": "Fd-3m", "origin_choice": 2, "cell": {"a": 9.804}, "sites": [["Ho", "16c", 0, 0, 0], ["Fe", "16d", 0.5, 0.5, 0.5], ["O", "8a", 0.125, 0.125, 0.125], ["O", "48f", 0.4161, 0.125, 0.125]]}}, "notes_on_the_results": {"notes": ["Through its 8 O, Ho shares edges with 6 Ho and 6 Fe. Through its 6 O, Fe shares edges with 6 Ho, and corners with 6 Fe (Fe–O–Fe 130°).", "The relaxed crystal is itself among the listed phases, one built by analogy with a form of Y₂Fe₂O₇.", "The Fe ions lie on a symmetry axis and, by a rough count from the net moment, may have their d level partly filled, and no run started from a Jahn–Teller distortion that alternates from ion to ion. So r²SCAN+U could have missed a gap that needs such a distortion, or an order of the orbitals or charges.", "Occupations of the d shells' natural orbitals, out of 1 for each spin, with U = 2.5 eV on Fe: Fe, majority 1.00 × 2, 0.99, 0.89 × 2 and minority 0.32 × 2, 0.12 × 2, 0.09.", "The electrons with a U may settle in several states, and this is the lowest that a search found in this cell.", "The crystal comes out as a metal with its U, which suits insulators: a U favours moments, and an order of charges or orbitals that would open a gap can be missed."]}, "run_times": {"relaxation_and_ground_state": ["The learned potential PET-OMat, first guess at the structure, which DFT may not use (22 atoms): 14 s on 4 vCPUs (AMD EPYC).", "Our DFT code, r²SCAN+U single point, 10 runs (22 atoms, spin-polarised): from 8 s to 24 s (both of those: 3×3×3 k-mesh, light settings) on 4 vCPUs (Intel Xeon), summing to 3.0 min.", "Our DFT code, r²SCAN+U single point, 6 runs (spin-polarised): from 15 s (22 atoms, 7×7×7 k-mesh) to 88 s (44 atoms, 256 k-points) on 16 vCPUs (Intel Xeon), summing to 3.2 min.", "Our DFT code, r²SCAN+U search for the lowest filling of the orbitals, 3 runs (22 atoms, spin-polarised, light settings): from 9 s to 13 s (both of those: 2×2×2 k-mesh) on 4 vCPUs (Intel Xeon), summing to 34 s.", "Our DFT code, r²SCAN+U relaxation, 4 runs (spin-polarised): from 15 s (22 atoms, 6×6×6 k-mesh, 5 steps) to 1.7 min (44 atoms, 108 k-points, 7 steps) on 16 vCPUs (Intel Xeon), summing to 3.5 min.", "Our DFT code, r²SCAN+U single point, 2 runs (22 atoms, 4×4×4 k-mesh): 11 s (light settings) and 32 s (spin-polarised) on 4 vCPUs (Intel Xeon).", "Our DFT code, r²SCAN+U single point with band energies, 2 runs (22 atoms, 8×8×8 k-mesh, spin-polarised): 19 s (bands at 6 k-points) and 41 s (bands at 45 k-points) on 16 vCPUs (Intel Xeon).", "Together these used 2.4 vCPU-hours."]}}